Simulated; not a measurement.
{"formula": "BrF5", "space_group": "Cmc2_1", "property": "relaxed structure and formation energy", "method": {"name": "r²SCAN+rVV10", "program": "dft", "known_error": "On crystals of molecules or chains in our tests, it missed measured formation enthalpies by 0.07 eV per atom and volumes by 3% on average; but in 131 F-rich crystals, r²SCAN+rVV10, mostly without a U, made every volume smaller than the measured one, by 6% on average. Its competing phases and elements may have used any of our builds. Put on one zero, their energies agreed within 0.13 meV per atom in nine of ten, but about one magnetic run in fifty ended in another state."}, "notes": ["A learned potential took the relaxation's first steps, and DFT finished it. No distortion of lower symmetry was looked for, except any that an order of spins or orbitals brings, so the crystal may be unstable against one.", "The hull is built from a list of measured and predicted phases of these elements, in the same method. Most of those were relaxed by a learned potential and then loosely by DFT, which in a few left the potential's cell as it was.", "The cohesive energy is relative to free atoms, and not to free molecules.", "A label such as F1 counts that element's sites, in the structure's order.", "The formation energy is relative to solid Br₂ and F₂ molecules.", "In a crystal of molecules, the gap in r²SCAN+rVV10 was typically 35 to 45% narrower than by G₀W₀ in our tests."], "values": {"formation_energy_eV_per_atom": -1.031, "energy_above_hull_meV_per_atom": 6, "cohesive_energy_eV_per_atom": 2.02, "band_gap_eV": 4.12, "gap_is_direct": false, "least_direct_gap_eV": 4.24, "density_g_per_cm3": 3.39, "volume_Å3_per_atom": 14.28, "magnetic_order": "none", "dimensions_of_bonding": 0, "is_polar": true, "nearest_neighbours_Å": {"Br–F": 1.72}, "neighbours": {"Br": "5 F at 1.72 to 1.83 Å", "F1": "1 Br at 1.83 Å", "F2": "1 Br at 1.72 Å", "F3": "1 Br at 1.77 Å", "F4": "1 Br at 1.79 Å"}, "lowest_mixture_of_other_formulas": [{"formula": "BrF6", "space_group": "Pnma", "share_of_atoms": 0.778, "formation_energy_eV_per_atom": -0.909, "structure_is_from": "Alexandria"}, {"formula": "BrF3", "space_group": "Cmc2_1", "share_of_atoms": 0.222, "formation_energy_eV_per_atom": -0.96, "structure_is_from": "the Materials Project"}], "energy_above_that_mixture_meV_per_atom": -111}, "measured": ["Measured: density 3.09 g/cm³ (212 K)."], "structure": {"cell": {"a": 6.262, "b": 7.043, "c": 7.769}, "sites": [["Br", "4a", 0, 0.1703, 0], ["F", "4a", 0, 0.0198, 0.1923], ["F", "4a", 0, 0.3517, 0.1475], ["F", "4a", 0, 0.3517, 0.8419], ["F", "8b", 0.2152, 0.3101, 0.5108]], "relaxed_in": "r²SCAN+rVV10", "before_relaxation": {"source": "a calculated one from the Materials Project", "space_group": "Cmc2_1", "cell": {"a": 6.373, "b": 7.185, "c": 7.732}, "sites": [["Br", "4a", 0, 0.1693, 0], ["F", "4a", 0, 0.016, 0.1902], ["F", "4a", 0, 0.3452, 0.1525], ["F", "4a", 0, 0.3513, 0.8438], ["F", "8b", 0.2192, 0.3127, 0.5114]]}}, "notes_on_the_results": {"notes": ["The strongest bonds, judged by their lengths, form separate BrF₅ groups, and the shortest contact between those is F–F at 2.58 Å.", "The crystal lies 6 meV per atom above another structure of this formula, one built by analogy with a form of NbF₅, in space group P-1. That structure has a formation energy of −1.036 eV per atom and 13.9 Å³ per atom, and is listed with 24 atoms in its primitive cell. It is made of separate BrF₅ molecules with the same bonds as the crystal's. On its own mesh of k-points, that structure's gap is 4.3 eV in r²SCAN+rVV10.", "No moments survive from a start with parallel spins.", "The band gap is indirect, from a point near k = (0.46, 0.01, 0) to the zone-boundary point k = (0, 1, 0). The least direct gap lies at a point near k = (0.52, 0.05, 0). Here k is in the reciprocal axes of the conventional cell."]}, "run_times": {"relaxation_and_ground_state": ["r²SCAN+rVV10 single point (12 atoms, 75 k-points, spin-polarised): 8 s on 4 vCPUs (Intel Xeon 6975P-C).", "r²SCAN+rVV10 relaxation (12 atoms, 75 k-points, 9 steps): 16 s on 4 vCPUs (Intel Xeon 6975P-C).", "r²SCAN+rVV10 relaxation (12 atoms, 216 k-points, 2 steps): 7 s on 16 vCPUs (AMD EPYC).", "r²SCAN+rVV10 single point with band energies (12 atoms, 75 k-points, bands at 87 k-points): 9 s on 16 vCPUs (AMD EPYC).", "r²SCAN+rVV10 single point with band energies, 2 runs (12 atoms, 75 k-points): 11 s (bands at 11 k-points) and 14 s (bands at 30 k-points) on 4 vCPUs (AMD EPYC).", "Together these used 7.5 vCPU-minutes."]}}